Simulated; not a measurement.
{"formula": "C18H12Br2N2Pd", "space_group": "P-1", "property": "effective masses", "method": {"name": "r²SCAN+rVV10 without spin–orbit coupling or phonons, as the bare bands' conductivity masses, averaged over each edge's carriers at 300 K", "program": "The DFT code and BoltzTraP2 26.3.1"}, "notes": ["A carrier's mass is the harmonic mean over directions.", "The distance to the next band is the least at one k-point, among the states within 0.1 eV of the edge.", "A density-of-states mass gives the effective density of states at 300 K, and can lie under the conductivity mass where a band isn't parabolic.", "Coordinates of k are in the reciprocal axes of the conventional cell."], "caution": "Some of these results are doubtful; see the notes after them.", "values": {"electron_mass_mₑ": 5.4, "electron_masses_by_direction_mₑ": {"at 5° from c": 2.3, "at 8° from the normal to the ac plane": 10, "at 5° from the normal to the bc plane": 33}, "electron_density_of_states_mass_mₑ": 6.2, "effective_density_of_conduction_states_at_300_K_per_cm3": 3.9e+20, "conduction_bottom_at": "zone-boundary point k = (0, 0.5, 0.5)", "distance_to_the_next_conduction_band_eV": 0.09, "hole_mass_mₑ": 12, "hole_masses_by_direction_mₑ": {"at 3° from [1−10]": 7.9, "at 10° from [110]": 9.7, "at 10° from the normal to the ab plane": 40}, "hole_density_of_states_mass_mₑ": 8.5, "effective_density_of_valence_states_at_300_K_per_cm3": 6.2e+20, "valence_top_at": "near k = (0.18, 0.19, 0.5)", "distance_to_the_next_valence_band_eV": 0.0}, "structure": {"cell": {"a": 8.892, "b": 8.805, "c": 11.08, "alpha": 73.95, "beta": 70.02, "gamma": 88.13}, "sites": [["N", "2i", 0.0528, 0.2343, 0.2791], ["N", "2i", 0.093, 0.711, 0.489], ["H", "2i", 0.0242, 0.6136, 0.9279], ["H", "2i", 0.0449, 0.1354, 0.8163], ["H", "2i", 0.1367, 0.4114, 0.8349], ["H", "2i", 0.1929, 0.0775, 0.6038], ["H", "2i", 0.1626, 0.7111, 0.0607], ["H", "2i", 0.313, 0.0499, 0.4243], ["H", "2i", 0.3118, 0.4989, 0.4665], ["H", "2i", 0.3721, 0.5217, 0.0602], ["H", "2i", 0.386, 0.2708, 0.7769], ["H", "2i", 0.4423, 0.4108, 0.2662], ["H", "2i", 0.4511, 0.0269, 0.199], ["H", "2i", 0.4848, 0.1217, 0.9561], ["Pd", "2i", 0.1855, 0.7354, 0.6299], ["C", "2i", 0.0098, 0.1833, 0.7293], ["C", "2i", 0.0357, 0.2028, 0.5033], ["C", "2i", 0.0907, 0.149, 0.6116], ["C", "2i", 0.0852, 0.3269, 0.0456], ["C", "2i", 0.1183, 0.1744, 0.3736], ["C", "2i", 0.1165, 0.7149, 0.2639], ["C", "2i", 0.1368, 0.2388, 0.1494], ["C", "2i", 0.1632, 0.6583, 0.379], ["C", "2i", 0.1746, 0.3386, 0.9145], ["C", "2i", 0.1958, 0.665, 0.1489], ["C", "2i", 0.2623, 0.098, 0.3468], ["C", "2i", 0.2801, 0.5462, 0.378], ["C", "2i", 0.284, 0.1633, 0.1161], ["C", "2i", 0.3124, 0.5592, 0.1493], ["C", "2i", 0.3171, 0.26, 0.881], ["C", "2i", 0.341, 0.0872, 0.22], ["C", "2i", 0.3525, 0.4973, 0.2652], ["C", "2i", 0.3706, 0.1748, 0.9805], ["Br", "2i", 0.2809, 0.8154, 0.7857], ["Br", "2i", 0.4663, 0.7526, 0.4888]], "relaxed_in": "r²SCAN+rVV10", "starting_structure": "a measured one from the Crystallography Open Database"}, "ground_state": {"method": "r²SCAN+rVV10", "program": "dft", "energy_above_hull_meV_per_atom": 223, "magnetic_order": "none"}, "notes_on_the_results": {"notes": ["HSE06 puts the valence top at Γ, so the holes' masses may differ from these.", "The remaining notes are on the crystal's structure and ground state.", "In our tests on crystals of molecules, so narrow a gap in r²SCAN+rVV10 was typically 25 to 40% narrower than HSE06's."], "on_the_method": {"known_error": "We have no test on crystals of molecules or on bands as narrow as its electrons' and holes', whose masses depend strongly on the functional, and whose real carriers often hop as small polarons."}}, "run_times": {"this_property": ["r²SCAN+rVV10 single point with band energies, 5 runs (70 atoms, 18 k-points): from 15 s (bands at 2 k-points) to 2.3 min (bands at 320 k-points) on 16 vCPUs (Intel Xeon), summing to 6.8 min.", "BoltzTraP2, band interpolation and Boltzmann transport (70 atoms, 12 bands, 281 irreducible k-points): 5 s on 4 vCPUs (AMD EPYC).", "Together these used 1.8 vCPU-hours."]}}